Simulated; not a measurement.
{"formula": "Mg2Sn2As3P", "space_group": "C2", "property": "point defect", "of": {"defect": "Sn vacancy"}, "method": {"name": "r²SCAN+rVV10 supercell at one k-point, searched from several starting structures in PBEsol, corrected for its size, and set against HSE06's band edges", "program": "VASP 6.6.1, with our DFT code for the band edges and the permittivity, and pydefect 0.10.1 for the correction", "known_error": "This sort of defect wasn't checked systematically, but donors' levels deeper than 0.1 eV were 0.4 eV from measured ones on average, and anion vacancies' 0.6 eV; formation energies were 0.5 eV off for Schottky and Frenkel pairs, nearly all in halides, and a like calculation of neutral oxygen vacancies was 0.8 eV off."}, "notes": ["Charges from +2 to −4 were calculated, in a supercell of 48 atoms whose images lie 11.2 Å apart. There, at one mean-value k-point, away from Γ, VASP relaxed 51 defect structures with PBEsol, and then, with r²SCAN+rVV10, the best at each charge that the defect held. A relaxation stops, often at its first step in the second functional, once it is predicted to gain under 4 meV more in the first or 8 meV in the second, and that gain is counted. One that runs out of steps may have up to 50 meV left. The size correction (after Kumagai and Oba) uses a static permittivity of 11.3 to 12.2 by axis.", "The remaining notes are on the crystal's structure and ground state.", "The gap in r²SCAN+rVV10 is typically 20 to 30% too narrow, by our tests."], "caution": "Some of these results are doubtful; see the notes after them.", "structure": {"cell": {"a": 13.186, "b": 6.044, "c": 6.004, "beta": 116.86}, "sites": [["Mg", "4c", 0.121, 0, 0.8629], ["Sn", "4c", 0.1242, 0.5105, 0.3777], ["As", "2a", 0, 0.2578, 0], ["As", "4c", 0.2502, 0.2579, 0.7533], ["P", "2b", 0, 0.7493, 0.5]], "relaxed_in": "r²SCAN+rVV10", "starting_structure": "a calculated one from the Open Quantum Materials Database"}, "values": {"host_band_gap_eV": 1.49, "stable_charges": [2, 1, 0], "further_charges_may_be_stable": true, "transition_levels": [{"charges": "+2/+1", "above_valence_band_eV": 0.16, "below_conduction_band_eV": 1.32}, {"charges": "+1/0", "above_valence_band_eV": 0.29, "below_conduction_band_eV": 1.2}], "formation_energy_with_fermi_level_at_valence_band_top_eV": {"+2": 1.68, "+1": 1.84, "0": 2.13, "-1": 3.8, "-2": 5.32, "-3": 7.4}, "formation_energy_with_fermi_level_in_mid_gap_eV": 2.13, "growth_for_these_energies": {"favours_the_defect": "most", "chemical_potentials_from_elements_at_0_K_eV": {"Sn": -0.02}, "in_equilibrium_with": ["solid Sn₄As₃ from the Materials Project", "solid Mg₃P₂ from the Materials Project", "solid MgP₄ from the Materials Project", "solid MgSnAs₂ from the Materials Project"]}, "unpaired_electrons": {"+2": 0, "+1": 1, "0": 0}, "capture_of_a_carrier": {"charge_before": 1, "captures": "electron", "zero_phonon_line_eV": 1.2, "relaxation_energy_eV": 0.4, "mean_phonon_energy_meV": null, "huang_rhys_factor": null, "classical_barrier_to_nonradiative_capture_eV": null, "emission_peak_if_radiative_eV": 0.79, "emission_width_at_300_K_eV": 0.35}}, "ground_state": {"method": "r²SCAN+rVV10", "program": "our DFT code", "energy_above_hull_meV_per_atom": 2, "magnetic_order": "none"}, "notes_on_the_results": {"notes": ["Aligned by the mean electrostatic potential, HSE06's valence-band top lies 0.20 eV below r²SCAN+rVV10's, and its conduction-band bottom 0.11 eV above r²SCAN+rVV10's, whose gap is 1.17 eV with the supercell's settings. These values leave out spin–orbit coupling, which narrows the ground state's gap by 0.05 eV. Unless it is said below, a deep level stays put while those edges move, so its depth changes by that edge's shift.", "No negative state was found to be stable in the gap (though the crossing (0/−1) lies only 0.18 eV inside the conduction band).", "At a charge of 0, one As atom nearby moves 2.5 Å, into the empty site, and then has 1 P at 2.37 Å and 2 As at 2.48 Å. At a charge of +1, with one unpaired electron and 50% of the atoms' spin on one Sn and one As, one As atom nearby moves 2.5 Å, into the empty site, and then has 1 P at 2.36 Å and 2 As at 2.48 Å. At a charge of +2, one As atom nearby moves 2.4 Å, into the empty site, and then has 1 P at 2.35 Å and 2 As at 2.47 Å.", "At a charge of −2 it or the atoms near it can rearrange, but the best such structure that was found misses being stable by 0.21 eV where it comes nearest: one As atom nearby moves 2.0 Å towards the site, and then has 1 P at 2.37 Å, 1 As at 2.50 Å and 1 Mg at 2.85 Å.", "These energies put the crystal 2 meV per atom above its competing phases of other formulas, which is within the functional's error, so it is taken as level with them, which narrows the chemical potentials' range or fixes them.", "At a charge of +1 the defect can capture an electron from the conduction-band bottom, which frees 1.20 eV. The atoms then rearrange, by 29.3 amu^½ Å in mass-weighted distance, and give 0.40 eV to phonons, so the emission peaks at 0.79 eV. Of that relaxation, 0.04 eV is the correction for the cell's size, mostly for the ions' polarisation beyond it. The motion and its forces are only those within the cell. An atom moves by 1.5 Å or more, so that distance is too long if a like site lies nearer. By the forces that set off that motion, the phonons' mean energy is 19 meV, and so the Huang–Rhys factor is 21. That makes the band 0.21 eV wide at half its height in the cold, and 0.35 eV at 300 K. The two states' parabolas cross 0.39 eV up, which is the classical barrier to capture without light. Any error in HSE06's gap passes into these energies. One pair of parabolas doesn't describe so long a move, so the phonons' energy, the Huang–Rhys factor and the barrier can't be trusted. In our tests in GaN, this method's emission peaks were 0.15 to 0.9 eV too low.", "At a charge of −2 or above, the vacancy's holes can bond the anions around it in many ways. So further starting structures brought those anions together, or moved one towards the empty site. The most promising new structures, if any, were also relaxed in r²SCAN+rVV10, and count where it finds them clearly lower. A still lower one isn't ruled out. That near the valence-band top, and at so high a charge, (+2/+1) may not lie in the gap at all, given the error of the correction for the cell's size.", "With the Fermi level at the conduction-band bottom, Mg on Sn's site and a distant vacancy of Mg together cost 1.2 eV less, so there this vacancy may turn into such a pair.", "With the Fermi level at the valence-band top, the formation energy is 9.08 eV at a charge of −4. By these runs that charge is never stable, and in a larger cell the defect may not keep it.", "The size correction reaches 2.0 eV, so the energy at a charge of −3 is less sure. The level (+2/+1) lies inside r²SCAN's own valence band, and would leave the gap if it moved with that edge to HSE06's. The charge +1 is stable by only 0.06 eV, which is within this method's error, so it may not be stable at all. At a charge of 0, +1 and +2 it has in effect become As on Sn's site beside a vacancy of As. No barrier to that change was calculated, so a plain vacancy may persist, with other levels. Only the nearest neighbours are listed, so longer bonds may be left out."]}, "run_times": {"this_property": ["Our DFT code, r²SCAN single point, 2 runs (8 atoms): 10 s (50 k-points) and 17 s (200 k-points) on 4 vCPUs (AMD EPYC).", "Our DFT code, r²SCAN single point with band energies, 3 runs (8 atoms): from 8 s (50 k-points, bands at 5 k-points) to 20 s (50 k-points, bands at 106 k-points) on 4 vCPUs (AMD EPYC), summing to 47 s.", "Our DFT code, HSE06 single point with band energies (8 atoms, 75 k-points, bands at 3 k-points): 2.0 min on 16 vCPUs (AMD EPYC).", "Our DFT code, r²SCAN DFPT Γ-point phonons, permittivity and Born charges with their ground state (8 atoms, 120 k-points, 8×8×8 k-mesh for the density and further k-points of its own for the field's response): 2.8 min on 16 vCPUs (AMD EPYC).", "pydefect, finite-size charge corrections, 48 runs: 2 to 3 s each on 4 vCPUs, summing to 2.1 min.", "Its runs, timed or not, include those on the perfect crystal, and any on an element, but not those behind its hull of competing phases."]}}